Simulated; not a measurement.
{"formula": "BaMgVF6", "space_group": "P-31c", "property": "magnetocrystalline anisotropy and orbital moments", "method": {"name": "r²SCAN with spin–orbit coupling, in the projected form, by second variation", "program": "dft", "known_error": "On insulators with first-row d³ or high-spin d⁵ ions in our tests, it missed the measured anisotropy by up to 0.35 meV per magnetic atom. On eight of those in the DFT code, second variation missed by up to 0.13 meV, which was half of that crystal's measured value, and gave the wrong sign for one with a tiny anisotropy. r²SCAN has no unique form for spins that can tilt. On 60 random magnets with small cells, in the DFT code but with older PAW data and coarser k-meshes, the spin–orbit part in its multicollinear form, which we trust less, differed from the projected form's by a median of 21%, and had the other sign for 6. In the projected form, second variation came within 10% of self-consistent runs for 56 of the 58 of those that had both."}, "notes": ["These values belong to the calculated collinear order, which may well not be the real one, and another order would have others.", "The anisotropy is for 0 K, and includes the dipolar energy. We haven't tested the orbital moments against measurements.", "The remaining notes are on the crystal's structure and ground state.", "In our tests on five chlorides and bromides, the gap in r²SCAN with a U was up to 1.5 eV too narrow. We have tested no fluoride, whose gap may be several eV too narrow.", "r²SCAN+U can choose the wrong magnetic order, or give one to a crystal that really has none."], "caution": "Some of these results are doubtful; see the notes after them.", "structure": {"cell": {"a": 5.41, "c": 11.091}, "sites": [["Ba", "2b", 0, 0, 0], ["Mg", "2c", "1/3", "2/3", 0.25], ["V", "2d", "2/3", "1/3", 0.25], ["F", "12i", 0.0132, 0.3782, 0.1498]], "relaxed_in": "r²SCAN+U (U = 1 eV on V)", "starting_structure": "a calculated one from the Alexandria database"}, "values": {"anisotropy_constant_MJ_per_m3": 0.017, "anisotropy_energy_meV_per_magnetic_atom": 0.015, "easy_axis": "c", "direction_is_clear_of_the_known_error": false, "spin_magnetisation_T": 0.25, "orbital_moments_μB": {"spins along c": {"V": -0.026}, "spins along [1 −1 0]": {"V": -0.025}}}, "ground_state": {"method": "r²SCAN+U", "program": "dft", "energy_above_hull_meV_per_atom": 30, "magnetic_order": "ferromagnetic", "kind_of_order_is_decided_in_this_method": false}, "notes_on_the_results": {"notes": ["Spin–orbit coupling is added to the collinear state by second variation. In r²SCAN the spin moments within atomic spheres are V 2.27 μB. This calculation leaves out the U, so its moments and gap differ from the ground state's. Without spin–orbit coupling, and on a rough k-mesh, the gap is about 1.9 eV.", "The easy axis comes out as c. Spins at right angles to it, along [1 −1 0], cost 0.0149 meV per magnetic atom more, so K = 0.0169 MJ/m³. K is less than semilocal functionals usually miss by in an insulator, so which direction is easier isn't settled.", "In meV per magnetic atom, the energy along [1 −1 0] less that along c is made of +0.0196 from spin–orbit coupling in second variation and −0.0047 from the dipolar fields between the atoms (without a sample's shape). Half the change in each element's spin–orbit energy is Ba −0.0003, Mg +0.0000, V +0.0191, F +0.0008. That splits what two elements cause together equally between them, and would add up to the first part if second order were exact.", "Orbital moments are means over a site's atoms, projected on orthogonalised (Löwdin) atomic orbitals, in second variation, and positive where parallel to the atom's spin.", "The anisotropy field 2|K|/M would be 0.171 T and the hardness 0.59, but no field, magnetic hardness or energy product is given as a value, since K's sign isn't settled.", "The dipolar part is summed over the spin density of the run without spin–orbit coupling. It leaves out each atom's field on itself, taking an atom to be all the points that lie nearest to it. With touching spheres as the atoms, it would be −0.0002 meV per magnetic atom, in place of −0.0047.", "In its projected form, r²SCAN sees the spin density only along the direction that is being tested, so a tilt of the spins away from that direction has no exchange field.", "The finest k-mesh has 384 points, with a smearing of 0.05 eV. The directions are compared by their free energies at that smearing. The PAW data and the cutoff, of 627 eV, are the defaults of the DFT code.", "The remaining notes are on the crystal's structure and ground state.", "The magnetic order is undecided, since the lowest states are too close to rank with confidence.", "The gap depends on the order: in r²SCAN+U and on the same k-points, another state, with opposed spins and no net moment, has a gap that is 0.10 eV wider."]}, "run_times": {"this_property": ["r²SCAN single point (18 atoms, 48 k-points, spin-polarised): 14 s on 4 vCPUs (Intel Xeon).", "NumPy and SciPy, dipolar sum over the spin density: 21 s on 4 vCPUs (Intel Xeon).", "r²SCAN single point with force-theorem magnetic anisotropy, continued from the converged state (18 atoms, 48 k-points, 384-point k-mesh for the non-self-consistent bands, spin-polarised): 2.2 min on 4 vCPUs (Intel Xeon).", "Together these used 11 vCPU-minutes."]}}